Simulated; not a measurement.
{"formula": "CaPd2Ga2", "space_group": "I4/mmm", "property": "orbital make-up of the electronic states", "method": {"name": "r²SCAN, with Löwdin's projections of the states", "program": "our DFT code", "known_error": "In our tests on 61 crystals, our DFT code and VASP agreed within 0.05 eV on a centre and 1 point on a share nine times in ten, but another choice of orbitals often changes a share by 10 to 60% of itself, and typically moves a centre by 0.1 eV, or by 0.3 for an early metal's d and 0.7 for a metal's p."}, "notes": ["Our DFT code projects the states on free atoms' orbitals, made orthogonal by Löwdin's method, and our own script averages over energy, so counts and shares are approximate.", "A shell's centre is the mean energy of the middle 80% of its filled states, over all its element's atoms, and its marks are the means around their 10% and 90% points. Its count includes its share of the bonds, so a formally empty shell has one too.", "Energies are from the Fermi level, and states are counted down to −12 eV, or −17 for Ga 4s and Ga 4p. A shell may have gaps between its marks, so its centre is a mean and needn't be a level. Weight in a distant band can pull a mark far out, and the centre too.", "Densities of states are of both spins, and are converged to about 5%, except beside narrow peaks and in dips. Those at the Fermi level are averaged over about 0.1 eV, so beside a steep edge they take in its tail.", "The rest of the states lies in shells that aren't named, such as most elements' outer s, or in no orbital, as between the atoms. Most metals' empty p shells aren't projected on, so their neighbours' counts and shares take in part of that weight.", "The empty d shell of Ca is projected on for the shares, and not for the counts.", "The d shell of Ca is wide enough to take in part of the neighbours' states, so its weight at the Fermi level can be too high."], "caution": "The crystal's structure or ground state is in some doubt; see the notes after the results.", "structure": {"cell": {"a": 4.186, "c": 10.659}, "sites": [["Ca", "2a", 0, 0, 0], ["Pd", "4d", 0, 0.5, 0.25], ["Ga", "4e", 0, 0, 0.3795]], "relaxed_in": "r²SCAN", "starting_structure": "a calculated one from the Open Quantum Materials Database"}, "values": {"filled_shells": {"Pd 4d": {"electrons_per_atom": 9.3, "centre_eV": -3.48, "lower_mark_eV": -5.0, "upper_mark_eV": -2.2}, "Ga 4s": {"electrons_per_atom": 1.3, "centre_eV": -6.72, "lower_mark_eV": -8.6, "upper_mark_eV": -1.7}, "Ga 4p": {"electrons_per_atom": 2.4, "centre_eV": -2.87, "lower_mark_eV": -5.9, "upper_mark_eV": -0.4}}, "states_at_the_fermi_level_per_eV_per_atom": 0.44, "mean_states_per_eV_per_atom_in_ranges_from_the_fermi_level": {"−1.5 to 0 eV": 0.35, "−0.3 to 0 eV": 0.42, "0 to 0.3 eV": 0.51, "0 to 1.5 eV": 0.48}, "shares_at_the_fermi_level_percent": {"Ga 4p": 47, "Pd 4d": 24, "Ca 3d": 16, "Ga 4s": 4, "the rest": 9}, "states_at_the_fermi_level_per_eV_per_atom_of_its_element": {"Ca 3d": 0.35, "Pd 4d": 0.26, "Ga 4s": 0.045, "Ga 4p": 0.51}}, "ground_state": {"method": "r²SCAN", "program": "our DFT code", "energy_above_hull_meV_per_atom": 19, "magnetic_order": "none"}, "notes_on_the_results": {"notes": ["Within 1.5 eV of the Fermi level the density of states, per eV and atom and averaged over about 0.1 eV, is highest (0.55) at +0.25 eV. Within 1.5 eV of the Fermi level it is lowest (0.16) at −1.25 eV.", "The remaining notes are on the crystal's structure and ground state.", "Another structure of this formula, one from Alexandria in space group P4/nmm, lies 7 meV per atom below the crystal."]}, "run_times": {"this_property": ["Our DFT code, r²SCAN single point with density of states, 2 runs (5 atoms, 9×9×9 k-mesh, 17×17×17 k-mesh for the density of states): 37 to 66 s each on 4 vCPUs (Intel Xeon).", "Of these, the runs added for the analysis of the shells (methods run: r²SCAN) used 4.4 vCPU-minutes.", "Of these, the runs added for the analysis of the Fermi level (methods run: r²SCAN) used 2.5 vCPU-minutes.", "A calculation may also rest on runs that weren't added for it."]}}